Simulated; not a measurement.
{"formula": "Yb(OH)2Cl", "space_group": "P2_1/m", "property": "electronic permittivity and Born charges", "method": {"name": "HSE06 perturbation theory, with the ions held, on the structure from r²SCAN+rVV10, in its magnetic order", "program": "dft", "known_error": "In our tests of HSE06 on 15 magnetic insulators, beside four in which it gave no value or didn't finish, the electronic permittivity was typically 6% from the measured one, and no crystal's mean error was much over 10%, except in two compounds of Eu, whose values were 20 and 51% too high, but no tested crystal was molecular or hydrogen-bonded or was made of layers or chains."}, "notes": ["The indices and the reflectance, at normal incidence, hold well below the gap and above the vibrations, and the polarisability is by Clausius and Mossotti's relation. A single permittivity is a mean over directions, and the single index and the reflectance follow from the mean electronic permittivity. The principal indices are listed lowest first, and the birefringence is their spread.", "Tensors have x along a and y in the plane of a and b, and a Born tensor is that of the atom at its site's listed position, with a row for each direction of the field. An element's sites are numbered in the structure's order.", "The structure's stability wasn't tested in HSE06.", "The values leave out spin–orbit coupling.", "The remaining notes are on the crystal's structure and ground state.", "r²SCAN binds trivalent Yb too weakly, by about 0.6 eV for each Yb atom beyond its usual error, and divalent YbCl₂ by 0.4, in our tests against measurement. It also puts Yb's filled 4f levels too high, which narrows the gap of a compound of divalent Yb or closes it.", "Beside the open 4f shell of trivalent Ce, Eu or Yb, the gap in r²SCAN+rVV10 usually opens at the 4f levels, and was 4 to 8 times too narrow in our tests on five oxides.", "r²SCAN+rVV10 can choose the wrong magnetic order, or give one to a crystal that really has none."], "caution": "Some of these results are doubtful; see the notes after them.", "values": {"electronic_permittivity": 3.29, "refractive_index": 1.81, "principal_refractive_indices": [1.766, 1.835, 1.839], "birefringence": 0.073, "reflectance_below_the_gap": 0.084, "electronic_polarisability_Å3_per_formula_unit": 7.0, "electronic_permittivity_tensor": [[3.16, 0, -0.1], [0, 3.38, 0], [-0.1, 0, 3.32]], "born_charges_e": [{"site": "Yb", "mean": 3.68, "tensor": [[3.6, 0, -0.12], [0, 4.01, 0], [-0.14, 0, 3.43]]}, {"site": "O1", "mean": -1.73, "tensor": [[-1.85, 0, 0.29], [0, -1.72, 0], [0.27, 0, -1.64]]}, {"site": "O2", "mean": -1.71, "tensor": [[-1.72, 0, -0.29], [0, -1.87, 0], [-0.25, 0, -1.54]]}, {"site": "H1", "mean": 0.51, "tensor": [[0.35, 0, 0.04], [0, 0.56, 0], [0.05, 0, 0.63]]}, {"site": "H2", "mean": 0.51, "tensor": [[0.51, 0, -0.09], [0, 0.4, 0], [-0.12, 0, 0.63]]}, {"site": "Cl", "mean": -1.26, "tensor": [[-0.89, 0, 0.17], [0, -1.38, 0], [0.19, 0, -1.51]]}]}, "structure": {"cell": {"a": 6.097, "b": 3.532, "c": 6.545, "beta": 105.83}, "sites": [["Yb", "2e", 0.2162, 0.25, 0.3903], ["O", "2e", 0.0492, 0.25, 0.6628], ["O", "2e", 0.6062, 0.25, 0.4104], ["H", "2e", 0.1424, 0.25, 0.8087], ["H", "2e", 0.6257, 0.25, 0.2683], ["Cl", "2e", 0.7269, 0.25, 0.925]], "relaxed_in": "r²SCAN+rVV10", "starting_structure": "a measured one from the Crystallography Open Database"}, "ground_state": {"method": "r²SCAN+rVV10", "program": "dft", "energy_above_hull_meV_per_atom": 0, "magnetic_order": "antiferromagnetic"}, "notes_on_the_results": {"notes": ["Light that passes straight through the layers has indices of 1.778 and 1.839, which differ by 0.061.", "Where the gap without exact exchange is narrow or closed, as it is here, HSE06's electronic permittivity can be far off."]}, "run_times": {"this_property": ["HSE06 single point (12 atoms, 54 k-points, spin-polarised): 3.6 min on 16 vCPUs (AMD EPYC).", "HSE06 DFPT permittivity and Born charges with their ground state (12 atoms, 54 k-points, spin-polarised): 19 min on 16 vCPUs (AMD EPYC).", "Together these used 6.0 vCPU-hours."]}}